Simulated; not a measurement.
{"formula": "AgNb2PS10", "space_group": "C2/c", "property": "band gap", "method": {"name": "HSE06, without phonons or spin–orbit coupling, but for the values that name the coupling", "program": "dft", "known_error": "In our tests on nine compounds of Cu with an early transition metal, HSE06 was usually too wide, by 0.3 eV on average, and in two such oxides of Ag it was within 0.25."}, "notes": ["Coordinates of k are in the reciprocal axes of the conventional cell."], "structure": {"cell": {"a": 24.162, "b": 7.727, "c": 12.95, "beta": 95.42}, "sites": [["Ag", "8f", 0.055, 0.0227, 0.0871], ["Nb", "8f", 0.1375, 0.4348, 0.2127], ["Nb", "8f", 0.1397, 0.4443, 0.5045], ["P", "8f", 0.0966, 0.109, 0.3605], ["S", "8f", 0.0418, 0.0842, 0.8748], ["S", "8f", 0.0626, 0.3836, 0.0646], ["S", "8f", 0.0647, 0.3572, 0.3483], ["S", "8f", 0.0656, 0.3709, 0.6262], ["S", "8f", 0.1364, 0.0913, 0.2268], ["S", "8f", 0.1522, 0.1144, 0.4895], ["S", "8f", 0.156, 0.344, 0.8586], ["S", "8f", 0.2106, 0.3582, 0.0987], ["S", "8f", 0.2105, 0.452, 0.3709], ["S", "8f", 0.2141, 0.3914, 0.6447]], "relaxed_in": "r²SCAN+rVV10", "starting_structure": "a calculated one from the Materials Project"}, "values": {"band_gap_eV": 2.24, "gap_type": "direct", "valence_top_at": "zone-boundary point k = (0.5, 0.5, 0)", "conduction_bottom_at": "zone-boundary point k = (0.5, 0.5, 0)", "least_direct_gap_eV": 2.24, "band_gap_with_spin_orbit_eV": 2.24}, "ground_state": {"method": "r²SCAN+rVV10", "program": "dft", "energy_above_hull_meV_per_atom": 0, "band_gap_eV": 1.55, "magnetic_order": "none"}, "notes_on_the_results": {"notes": ["Spin–orbit coupling doesn't change the gap in r²SCAN on this structure, and so is taken not to change HSE06's."]}, "run_times": {"this_property": ["HSE06 single point with band energies (56 atoms, 6 k-points, bands at 4 k-points): 83 s on 32 vCPUs (AMD EPYC).", "r²SCAN single point, 2 runs (56 atoms): 13 s (10 k-points) and 27 s (36 k-points) on 16 vCPUs (AMD EPYC).", "r²SCAN single point with band energies, 2 runs (56 atoms, 10 k-points): 21 s (bands at 7 k-points) and 26 s (bands at 19 k-points) on 16 vCPUs (AMD EPYC).", "r²SCAN+SOC single point with band energies (56 atoms, 10 k-points, with a search for the band edges over many further k-points): 85 s on 16 vCPUs (AMD EPYC).", "Together these used 90 vCPU-minutes.", "Of these, the runs added for a study of the band edges with spin–orbit coupling (methods run: r²SCAN, r²SCAN+SOC) used 46 vCPU-minutes.", "A calculation may also rest on runs that weren't added for it."]}}